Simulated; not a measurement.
{"formula": "CsMnH3", "space_group": "P6_3/mmc", "property": "band gap", "method": {"name": "HSE06, without phonons or spin–orbit coupling", "program": "dft", "known_error": "In our tests on 44 magnetic insulators of 3d metals, HSE06 missed the measured gap, mostly an edge of absorption, by 0.7 eV on average, and was usually too wide."}, "notes": ["Whether the gap is direct is judged in the zone of the magnetic cell, which is twice as large as the crystal's primitive cell and folds its bands.", "The remaining notes are on the crystal's structure and ground state.", "r²SCAN can choose the wrong magnetic order, or give one to a crystal that really has none."], "caution": "The crystal's structure or ground state is in some doubt; see the notes after the results.", "values": {"band_gap_eV": 2.41, "gap_type": "direct", "least_direct_gap_eV": 2.41}, "structure": {"cell": {"a": 6.381, "c": 5.151}, "sites": [["Cs", "2c", "1/3", "2/3", 0.25], ["Mn", "2a", 0, 0, 0], ["H", "6h", 0.8712, 0.7424, 0.25]], "relaxed_in": "r²SCAN", "starting_structure": "a calculated one, made by putting other elements into a structure from the Materials Project or the Crystallography Open Database and relaxing it with the learned potential PET-OMat"}, "ground_state": {"method": "r²SCAN", "program": "dft", "energy_above_hull_meV_per_atom": 11, "band_gap_eV": 1.18, "magnetic_order": "antiferromagnetic"}, "notes_on_the_results": {"notes": ["The remaining notes are on the crystal's structure and ground state.", "Against the structure on which the magnetic orders were first compared, the lowest one's relaxation strains the crystal by up to 2.8% and shifts atoms by up to 0.06 Å."]}, "run_times": {"this_property": ["HSE06 single point with band energies (20 atoms, 24 k-points, bands at 5 k-points, spin-polarised): 28 s on 16 vCPUs (AMD EPYC)."]}}